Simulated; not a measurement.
{"material": "amorphous SiO₂/largely crystalline HfO₂ with an oxide layer of 75% Al and 25% Ge", "family": "dipole layers between amorphous silica and largely crystalline hafnia", "design": {"dopant": "Ge", "codopant": "Al", "share": 75}, "added_cations_1e14_per_cm2": {"Al": 5.44, "Ge": 1.81}, "method": "Learned potentials made this structure. NEP89 quenched the two films, and PET-MAD relaxed them, and then, with every mass set to 25 u, melted the middle of the stack at 5000 K, held it at 3200 K for 4.5 ps, cooled it to 1400 K in 9 ps and then to 100 K, and relaxed it. r²SCAN at 500 eV (PAW, Γ point, dipole correction) then relaxed it for up to 12 steps, towards 0.12 eV/Å. Atoms tagged 0 stayed where the potentials put them, and those tagged 2 moved as one body. The undoped stacks' and crystalline oxides' values were calculated beforehand in the DFT code, with the same PAW files. A threshold shift is the vacuum step of a blank, which is the same stack with a layer of HfO₂, less this stack's.", "check_against_measurements": "This method missed its check: for six elements, differences between mean shifts were 0.32 V off, where 0.25 was allowed and predicting no change gives 0.44. That supports a large change's direction, and not its size. The other quantities are unchecked. Measured with Al alone, in other stacks: +40 mV for each 10¹⁴/cm² (Suarez-Segovia et al., IEEE Electron Device Letters), and +0.12 V for 0.56 nm of its oxide (Zheng et al., IEEE Transactions on Electron Devices, 2022). No measured shift was compared for Ge.", "limits": "There is no silicon channel, gate metal or fixed charge, and the layer was put at the interface by hand. The potentials have no explicit long-range electrostatics. PET-MAD's energies favour large dipoles more than r²SCAN's do, so it probably exaggerates differences between layers. The slab's free faces can set its gap. The melt's height is fixed by an assumed volume for each oxide, which the added thickness mostly repeats.", "note": "This is one small glass. Its step scatters from glass to glass by 0.6 to 1.2 V, depending on the layer, so only the mean of many is a prediction. A state's shares are as the DFT code divides it among the atoms, and another division would give other shares.", "zero_of_the_shifts": "The blank only adds HfO₂ to HfO₂, which should shift nothing, yet its vacuum step lies 0.26 ± 0.05 V from that of the stack with no layer, for an unknown cause. So the zero of these shifts is unsure by about that much, and those from the blank were mostly more negative than the measured ones.", "threshold_shift_of_all_cells_V": {"mean": 0.224, "standard_error": 0.083, "cells": 125, "mean_from_the_stack_with_no_layer": 0.476}, "r2SCAN": {"vacuum_step_hafnia_less_silica_eV": -1.769, "slab_gap_eV": 4.076, "highest_filled_state_shares": {"Si": 0.04, "O": 0.96, "Hf": 0.0, "Al": 0.0, "Ge": 0.0}, "lowest_empty_state_shares": {"Si": 0.02, "O": 0.52, "Hf": 0.4, "Al": 0.03, "Ge": 0.03}, "threshold_shift_V": 0.229, "largest_force_left_eV_per_angstrom": 0.118, "dopants": {"Al": {"effective_coordination_number": 4.1, "oxygen_bond_angstrom": 1.783, "share_of_its_oxygens_on_Si": 0.43, "share_of_its_oxygens_on_Hf": 0.65}, "Ge": {"effective_coordination_number": 4.32, "oxygen_bond_angstrom": 1.796, "share_of_its_oxygens_on_Si": 0.22, "share_of_its_oxygens_on_Hf": 0.67}}, "Si_O_Si_bridges": 38, "oxygens_on_one_Si": 20, "O_O_bonds": 0}, "structure_from_the_learned_potentials": {"cell_angstrom": [10.5, 10.5, 29.0], "elements": "Si O Si O O O O Si Si Si O Si Si O O O O O Si O O O Si Si O O Si O O Si Si O Si O O O O O Si O O Si O O O O O Si Si O O O O Si Si O O O O O O Si Si O O O O Si O Si O O O Hf Hf O Hf Hf O Hf Hf O O O O O O O O O Hf Hf Hf O O O O O O O Hf Hf Hf Hf O O O O Hf O O O Hf O O Hf O O O O O Hf O O O O O Hf O O O O Hf O Hf Hf Hf Hf O O O O O Hf O Al O Al O Al O O Ge O O O O Al Al Al Ge O O O O", "tags": "111110010000110110011101010101100001001110000101001011000001110010111011222111211211211111222111121211121212111112122212112122121112111112111221111111111111111111111", "positions_angstrom": [[6.424, 7.03, 9.609], [8.272, 1.668, 12.217], [0.457, 3.749, 10.373], [1.729, 0.815, 10.074], [7.348, 0.584, 9.945], [4.228, 0.771, 6.033], [3.615, 0.023, 8.388], [10.488, 6.554, 10.187], [8.544, 1.323, 6.149], [1.654, 8.799, 6.654], [7.317, 7.693, 6.13], [6.32, 3.353, 6.185], [8.847, 2.374, 17.52], [6.916, 3.057, 10.214], [10.498, 6.438, 8.574], [7.028, 6.484, 11.084], [10.044, 5.036, 10.658], [3.289, 8.769, 6.484], [4.272, 9.977, 7.003], [6.969, 8.532, 9.974], [0.245, 0.935, 12.251], [2.561, 5.469, 13.347], [1.027, 1.058, 5.865], [5.694, 3.172, 9.14], [3.034, 5.487, 8.05], [4.339, 2.555, 9.79], [7.544, 6.204, 6.773], [9.406, 7.625, 10.677], [8.376, 9.32, 8.014], [3.529, 8.5, 14.069], [3.7, 4.812, 14.215], [3.107, 3.1, 7.159], [0.102, 6.146, 6.995], [7.594, 2.522, 5.601], [7.888, 10.376, 5.733], [4.525, 3.807, 13.126], [9.104, 5.886, 6.466], [1.35, 9.315, 8.195], [9.576, 1.655, 13.168], [9.822, 10.414, 9.875], [1.388, 6.91, 10.853], [2.081, 4.222, 7.695], [1.308, 1.248, 7.47], [0.946, 4.78, 6.687], [2.177, 1.953, 5.086], [1.533, 3.497, 11.533], [8.712, 1.345, 7.794], [7.112, 1.694, 11.094], [7.343, 9.203, 6.734], [6.665, 4.953, 6.193], [5.792, 1.612, 12.031], [1.139, 9.95, 5.606], [5.086, 8.699, 14.498], [4.081, 5.664, 9.274], [8.544, 0.18, 8.918], [5.803, 9.532, 7.125], [6.145, 2.661, 7.664], [0.892, 7.412, 6.345], [7.179, 6.339, 8.352], [8.87, 4.036, 17.525], [1.353, 3.774, 9.035], [0.215, 1.003, 10.646], [2.012, 0.276, 8.582], [4.918, 3.121, 5.348], [3.544, 5.286, 10.785], [10.025, 1.533, 5.504], [10.044, 2.425, 10.237], [7.908, 7.924, 11.186], [5.355, 4.731, 8.978], [3.613, 2.255, 5.859], [4.807, 7.113, 9.371], [4.998, 5.762, 14.731], [2.028, 9.574, 22.065], [9.034, 7.903, 23.195], [0.295, 5.466, 21.587], [0.369, 6.192, 19.628], [9.071, 2.595, 21.049], [3.437, 3.106, 11.456], [9.043, 4.477, 22.092], [0.284, 5.353, 17.627], [5.398, 7.802, 19.456], [7.285, 6.658, 23.323], [8.97, 6.73, 17.921], [7.244, 0.843, 20.685], [5.532, 1.511, 22.769], [3.756, 8.931, 20.017], [6.903, 5.895, 19.624], [7.535, 5.778, 15.483], [2.829, 9.949, 14.323], [3.586, 1.586, 17.135], [3.775, 0.175, 22.602], [7.276, 0.175, 22.614], [5.531, 7.911, 23.188], [3.803, 6.349, 19.578], [3.319, 3.873, 15.464], [9.809, 3.168, 13.687], [3.036, 8.951, 17.752], [3.786, 9.097, 23.905], [7.287, 8.492, 19.945], [9.035, 1.507, 22.785], [0.156, 0.414, 18.806], [6.242, 7.567, 15.518], [3.783, 0.245, 18.849], [3.795, 5.47, 21.585], [3.767, 3.565, 20.553], [2.034, 1.511, 22.767], [6.934, 3.394, 14.299], [2.023, 7.004, 21.388], [7.376, 5.535, 17.805], [3.897, 1.022, 20.78], [9.146, 1.959, 19.056], [8.855, 9.85, 18.645], [2.05, 2.543, 20.951], [5.545, 4.483, 22.082], [9.437, 6.739, 13.534], [0.274, 0.173, 22.612], [5.525, 7.003, 21.383], [3.784, 6.656, 23.326], [5.958, 4.155, 16.916], [0.28, 9.093, 23.914], [5.38, 1.963, 18.918], [9.24, 8.648, 14.047], [7.274, 9.096, 23.914], [5.684, 9.876, 18.523], [2.044, 4.481, 22.084], [0.285, 6.652, 23.332], [7.306, 3.48, 20.592], [7.3, 5.467, 21.585], [0.312, 3.557, 20.561], [7.472, 1.74, 16.975], [10.495, 5.318, 15.68], [5.533, 9.576, 22.053], [5.541, 2.201, 17.002], [0.543, 8.961, 19.6], [9.235, 4.99, 14.338], [9.258, 7.952, 19.516], [5.515, 2.573, 20.954], [2.03, 7.906, 23.194], [9.517, 0.529, 14.371], [1.319, 7.14, 17.477], [0.127, 1.005, 20.82], [9.037, 7.0, 21.387], [9.028, 9.57, 22.068], [2.214, 7.677, 19.379], [1.982, 1.306, 19.186], [7.243, 10.187, 19.32], [1.002, 10.116, 17.104], [6.236, 4.628, 15.233], [7.881, 8.558, 15.406], [2.376, 2.81, 16.537], [1.73, 1.64, 15.252], [3.402, 7.901, 12.604], [3.183, 1.12, 14.301], [3.137, 1.596, 12.671], [10.115, 1.601, 16.864], [1.49, 3.836, 17.613], [8.011, 8.865, 12.476], [2.673, 6.484, 11.903], [0.317, 0.425, 15.638], [5.69, 2.449, 13.523], [1.773, 8.548, 16.432], [4.867, 1.574, 14.862], [2.796, 7.657, 15.271], [0.44, 9.037, 15.129], [6.014, 7.128, 17.452]]}, "structure_after_r2SCAN": {"cell_angstrom": [10.5, 10.5, 29.0], "elements": "Si O Si O O O O Si Si Si O Si Si O O O O O Si O O O Si Si O O Si O O Si Si O Si O O O O O Si O O Si O O O O O Si Si O O O O Si Si O O O O O O Si Si O O O O Si O Si O O O Hf Hf O Hf Hf O Hf Hf O O O O O O O O O Hf Hf Hf O O O O O O O Hf Hf Hf Hf O O O O Hf O O O Hf O O Hf O O O O O Hf O O O O O Hf O O O O Hf O Hf Hf Hf Hf O O O O O Hf O Al O Al O Al O O Ge O O O O Al Al Al Ge O O O O", "tags": "111110010000110110011101010101100001001110000101001011000001110010111011222111211211211111222111121211121212111112122212112122121112111112111221111111111111111111111", "positions_angstrom": [[6.387, 6.955, 9.622], [8.167, 1.355, 12.231], [0.423, 3.658, 10.342], [1.724, 0.816, 10.082], [7.292, 0.501, 9.89], [4.228, 0.771, 6.033], [3.615, 0.023, 8.388], [10.462, 6.454, 10.192], [8.544, 1.323, 6.149], [1.654, 8.799, 6.654], [7.317, 7.693, 6.13], [6.32, 3.353, 6.185], [8.643, 1.788, 17.588], [6.866, 2.942, 10.282], [10.498, 6.438, 8.574], [6.993, 6.341, 11.057], [9.989, 4.932, 10.597], [3.289, 8.769, 6.484], [4.272, 9.977, 7.003], [6.956, 8.44, 10.02], [0.196, 0.753, 12.259], [2.422, 5.145, 13.372], [1.027, 1.058, 5.865], [5.688, 3.109, 9.16], [3.034, 5.487, 8.05], [4.323, 2.467, 9.767], [7.544, 6.204, 6.773], [9.393, 7.513, 10.746], [8.376, 9.32, 8.014], [3.415, 8.13, 14.173], [3.498, 4.441, 14.277], [3.107, 3.1, 7.159], [0.102, 6.146, 6.995], [7.594, 2.522, 5.601], [7.888, 10.376, 5.733], [4.387, 3.492, 13.187], [9.104, 5.886, 6.466], [1.35, 9.315, 8.195], [9.462, 1.285, 13.2], [9.81, 10.356, 9.867], [1.362, 6.722, 10.903], [2.081, 4.222, 7.695], [1.308, 1.248, 7.47], [0.946, 4.78, 6.687], [2.177, 1.953, 5.086], [1.493, 3.366, 11.507], [8.712, 1.345, 7.794], [7.027, 1.53, 11.097], [7.343, 9.203, 6.734], [6.665, 4.953, 6.193], [5.675, 1.402, 11.984], [1.139, 9.95, 5.606], [4.923, 8.335, 14.75], [4.06, 5.578, 9.314], [8.544, 0.18, 8.918], [5.803, 9.532, 7.125], [6.145, 2.661, 7.664], [0.892, 7.412, 6.345], [7.179, 6.339, 8.352], [8.654, 3.445, 17.636], [1.336, 3.722, 9.016], [0.196, 0.925, 10.666], [2.012, 0.276, 8.582], [4.918, 3.121, 5.348], [3.52, 5.09, 10.797], [10.025, 1.533, 5.504], [10.001, 2.338, 10.263], [7.869, 7.766, 11.211], [5.355, 4.673, 9.014], [3.613, 2.255, 5.859], [4.767, 7.033, 9.436], [4.782, 5.357, 14.881], [1.796, 8.883, 22.149], [8.802, 7.211, 23.279], [0.063, 4.775, 21.671], [0.142, 5.56, 19.709], [8.838, 1.908, 21.136], [3.364, 2.847, 11.444], [8.812, 3.785, 22.176], [0.043, 4.794, 17.688], [5.158, 7.172, 19.573], [7.053, 5.966, 23.407], [8.742, 6.141, 18.038], [7.028, 0.166, 20.775], [5.301, 0.819, 22.853], [3.515, 8.301, 20.122], [6.686, 5.199, 19.717], [7.294, 5.308, 15.64], [2.69, 9.579, 14.286], [3.377, 1.074, 17.181], [3.544, -0.516, 22.686], [7.045, -0.517, 22.698], [5.3, 7.22, 23.272], [3.574, 5.711, 19.661], [3.072, 3.45, 15.472], [9.651, 2.774, 13.788], [2.834, 8.348, 17.861], [3.555, 8.406, 23.989], [7.065, 7.841, 20.053], [8.803, 0.815, 22.869], [-0.066, -0.21, 18.864], [6.042, 7.099, 15.698], [3.556, -0.365, 18.912], [3.563, 4.778, 21.669], [3.532, 2.89, 20.644], [1.802, 0.819, 22.851], [6.804, 3.065, 14.306], [1.792, 6.312, 21.472], [7.158, 4.951, 17.893], [3.677, 0.349, 20.865], [8.922, 1.324, 19.119], [8.637, 9.21, 18.744], [1.817, 1.864, 21.051], [5.313, 3.792, 22.166], [9.15, 6.291, 13.612], [0.042, -0.519, 22.696], [5.294, 6.312, 21.467], [3.553, 5.964, 23.41], [5.733, 3.588, 16.976], [0.048, 8.401, 23.998], [5.166, 1.338, 18.99], [9.036, 8.191, 14.152], [7.042, 8.404, 23.998], [5.456, 9.242, 18.631], [1.812, 3.789, 22.168], [0.053, 5.96, 23.416], [7.075, 2.794, 20.699], [7.068, 4.776, 21.669], [0.08, 2.881, 20.651], [7.265, 1.187, 17.012], [10.156, 4.836, 15.769], [5.302, 8.884, 22.137], [5.335, 1.643, 17.073], [0.332, 8.34, 19.662], [8.918, 4.529, 14.398], [9.046, 7.323, 19.637], [5.282, 1.893, 21.045], [1.799, 7.215, 23.278], [9.428, 0.094, 14.34], [1.095, 6.578, 17.523], [-0.104, 0.326, 20.9], [8.806, 6.308, 21.471], [8.796, 8.879, 22.152], [1.996, 7.05, 19.461], [1.763, 0.684, 19.275], [7.022, 9.521, 19.409], [0.866, 9.614, 17.152], [5.995, 4.171, 15.327], [7.688, 8.073, 15.528], [2.201, 2.324, 16.552], [1.558, 1.186, 15.263], [3.413, 7.527, 12.708], [3.015, 0.756, 14.267], [3.013, 1.322, 12.664], [9.904, 1.022, 16.918], [1.257, 3.29, 17.623], [7.922, 8.61, 12.569], [2.612, 6.19, 11.952], [0.181, -0.061, 15.66], [5.544, 2.11, 13.536], [1.568, 8.021, 16.523], [4.702, 1.215, 14.86], [2.611, 7.267, 15.312], [0.256, 8.561, 15.186], [5.801, 6.559, 17.604]]}, "run_times": ["melt and quench of 2 cells with the learned potential PET-MAD, 64 runs (165 atoms): 2,256 to 6,742 s each on 4 vCPUs (AMD EPYC, Intel Xeon).", "r²SCAN relaxation, 128 runs (165 atoms): 96 to 715 s each on 16 vCPUs (AMD EPYC, Intel Xeon).", "HSE06 single point, 4 runs (165 atoms): 383 to 537 s each on 16 vCPUs (AMD EPYC)."]}